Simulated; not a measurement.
{"formula": "Ca2SiB2O7", "space_group": "P-42_1m", "property": "band gap under pressure", "method": {"name": "r²SCAN, from cells of slightly less and more volume with the shape and atoms relaxed, at 0 K", "program": "dft", "known_error": "In our tests of r²SCAN on nine mostly stiff crystals without moments, the gap's dE/d ln V was on average 1.0 eV from the measured one and its dE/dP 7 meV per GPa, though a soft crystal's error per GPa can be many times that."}, "notes": ["The remaining notes are on the crystal's structure and ground state.", "The gap in r²SCAN is typically 20 to 30% too narrow, by our tests."], "values": {"gap_slope_with_pressure_meV_per_GPa": 56.8, "gap_slope_with_log_volume_eV": -8.74, "least_direct_gap_slope_with_log_volume_eV": -8.94, "hydrostatic_bulk_modulus_GPa": 154}, "structure": {"cell": {"a": 7.103, "c": 4.806}, "sites": [["Ca", "4e", 0.1604, 0.6604, 0.4895], ["Si", "2a", 0, 0, 0], ["B", "4e", 0.3671, 0.8671, 0.0381], ["O", "2c", 0, 0.5, 0.8413], ["O", "4e", 0.3559, 0.8559, 0.7513], ["O", "8f", 0.0788, 0.1763, 0.813]], "relaxed_in": "r²SCAN", "starting_structure": "a measured one from the Crystallography Open Database"}, "ground_state": {"method": "r²SCAN", "program": "dft", "energy_above_hull_meV_per_atom": 0, "band_gap_eV": 6.61, "magnetic_order": "none"}, "notes_on_the_results": {"notes": ["With 2% less and more volume (steps of 0.02 in ln V), and the shape and atoms relaxed, the pressure changes by +3.21 and −2.95 GPa, which is a bulk modulus of 154 GPa. Each 1% of volume changes a by 0.29% and c by 0.42%.", "The r²SCAN gap changes by +174 meV when squeezed and by −176 meV when stretched, so dE/d ln V is −8.74 eV and dE/dP is 56.8 meV per GPa.", "The least direct gap changes by +178 meV when squeezed and by −180 meV when stretched, so its dE/d ln V is −8.94 eV and its dE/dP is 58.1 meV per GPa."]}, "run_times": {"this_property": ["r²SCAN relaxation in a fixed cell, 5 runs (24 atoms, 160 k-points): from 7 s (1 step) to 22 s (5 steps) on 16 vCPUs (AMD EPYC), summing to 70 s.", "r²SCAN single point with band energies, 3 runs (24 atoms, 48 k-points, bands at 31 k-points): 22 to 26 s each on 4 vCPUs (AMD EPYC), summing to 70 s.", "Together these used 23 vCPU-minutes."]}}